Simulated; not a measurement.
{"formula": "La6OsCl10", "space_group": "P-1", "property": "band gap under pressure", "method": {"name": "r²SCAN+rVV10, from cells of slightly less and more volume with the shape and atoms relaxed, at 0 K", "program": "dft", "known_error": "In our tests of r²SCAN on nine mostly stiff crystals without moments, the gap's dE/d ln V was on average 1.0 eV from the measured one and its dE/dP 7 meV per GPa, though a soft crystal's error per GPa can be many times that."}, "notes": ["The slopes leave out spin–orbit coupling, which can change them."], "caution": "Some of these results are doubtful; see the notes after them.", "structure": {"cell": {"a": 7.439, "b": 9.485, "c": 9.232, "alpha": 120.12, "beta": 98.58, "gamma": 107.84}, "sites": [["La", "2i", -0.0162, 0.6257, 0.8198], ["La", "2i", 0.1602, 0.0661, 0.7625], ["La", "2i", 0.372, 0.1631, 0.2365], ["Os", "1a", 0, 0, 0], ["Cl", "2i", 0.1533, 0.4099, 0.9119], ["Cl", "2i", 0.1665, 0.7086, 0.5796], ["Cl", "2i", 0.2379, 0.0197, 0.4375], ["Cl", "2i", 0.4493, 0.5247, 0.3321], ["Cl", "2i", 0.4315, 0.8276, 0.0299]], "relaxed_in": "r²SCAN+rVV10", "starting_structure": "a guess, made by putting other elements into another crystal's structure, and relaxing or resizing it with learned potentials"}, "values": {"gap_slope_with_pressure_meV_per_GPa": 1.6, "gap_slope_with_log_volume_eV": -0.04, "least_direct_gap_slope_with_log_volume_eV": 0.43, "hydrostatic_bulk_modulus_GPa": 25.8}, "ground_state": {"method": "r²SCAN+rVV10", "program": "dft", "energy_above_hull_meV_per_atom": 29, "band_gap_eV": 0.22, "band_gap_with_spin_orbit_eV": 0.23, "magnetic_order": "none"}, "notes_on_the_results": {"notes": ["With 1% less and more volume (steps of 0.01 in ln V), and the shape and atoms relaxed, the pressure changes by +0.27 and −0.25 GPa, which is a bulk modulus of 25.8 GPa. Each 1% of volume changes a by 0.39%, b by 0.26% and c by 0.33%, and the angles too.", "The r²SCAN+rVV10 gap changes by +1 meV when squeezed and by 0 meV when stretched, so dE/d ln V is −0.04 eV and dE/dP is 1.6 meV per GPa.", "The least direct gap changes by −4 meV when squeezed and by +5 meV when stretched, so its dE/d ln V is 0.43 eV and its dE/dP is −16.8 meV per GPa.", "A slope of under 1 eV in the volume is within the method's error, so even its sign is unsure.", "The remaining notes are on the crystal's structure and ground state.", "The crystal's relaxation moved far from the starting structure.", "Started from a learned potential's guess instead, DFT relaxes the crystal into another form, with space group P-1 and 29.43 Å³ per atom, which is 14 meV per atom lower, and which the energy above the hull doesn't count.", "In r²SCAN+rVV10, a gap as narrow as this crystal's is often half the real one, or less."]}, "run_times": {"this_property": ["r²SCAN+rVV10 relaxation in a fixed cell, 11 runs (17 atoms, 80 k-points): from 25 s (1 step) to 86 s (5 steps) on 16 vCPUs (Intel Xeon), summing to 9.6 min.", "r²SCAN+rVV10 single point with band energies, 3 runs (17 atoms, 60 k-points, bands at 165 k-points): 31 to 45 s each on 16 vCPUs (Intel Xeon), summing to 1.9 min.", "Together these used 3.1 vCPU-hours."]}}